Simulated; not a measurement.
{"formula": "MgCrF5", "space_group": "P2_1/c", "property": "magnetic ordering temperature, exchange couplings and magnons", "method": {"name": "r²SCAN+U (U = 1 eV on Cr) fit to collinear orders' energies, with a classical Monte Carlo", "program": "The DFT code and UppASD 6.0.2", "known_error": "On oxides and fluorides with a U it was mostly too low, and came within a quarter of the measured ordering temperature for 7 of 9 in our first test but only 1 of 11 in a second, where it gave 0.1 to 2 times the measured one, and it was far too high for a ferromagnetic iodide."}, "notes": ["These values belong to the calculated collinear order, which may well not be the real one, and another order would have others.", "The couplings are from the energies of collinear orders, with the relaxed crystal held. 23 runs were made, in cells of up to 56 atoms. The k-meshes have 20 to 36 points.", "The Curie–Weiss temperature is much rougher than an ordering temperature, and can have the wrong sign where couplings compete.", "A coupling's neighbours are the number of such pairs that an atom of its first site has, on average.", "With the same couplings, quantum spins S would have mean-field and Curie–Weiss temperatures (S + 1)/S times as large as these classical ones.", "With a U the couplings and magnons may still be too strong. Classical spins order too low, which can hide that in the temperature.", "The remaining notes are on the crystal's structure and ground state.", "In our tests on five chlorides and bromides, the gap in r²SCAN with a U was up to 1.5 eV too narrow. We have tested no fluoride, whose gap may be several eV too narrow.", "r²SCAN+U can choose the wrong magnetic order, or give one to a crystal that really has none."], "caution": "Some of these results are doubtful; see the notes after them.", "values": {"curie_temperature_K": 4.7, "mean_field_temperature_K": 13, "curie_weiss_temperature_K": 13, "model_keeps_the_order": true, "magnon_bandwidth_meV": 4.4, "spin_wave_stiffness_meV_Å2": 2.5, "exchange_stiffness_pJ_per_m": 0.04, "mean_spins_with_what_they_induce_μB": {"Cr": 3.0}, "chief_couplings": [{"pair": "Cr–Cr", "distance_Å": 3.64, "neighbours": 2, "J_meV": 1.55}, {"pair": "Cr–Cr", "distance_Å": 5.03, "neighbours": 2, "J_meV": 0.06}, {"pair": "Cr–Cr", "distance_Å": 5.12, "neighbours": 2, "J_meV": 0.04}, {"pair": "Cr–Cr", "distance_Å": 5.15, "neighbours": 2, "J_meV": 0.01}, {"pair": "Cr–Cr", "distance_Å": 5.2, "neighbours": 1, "J_meV": 0.0}, {"pair": "Cr–Cr", "distance_Å": 5.46, "neighbours": 1, "J_meV": -0.02}, {"pair": "Cr–Cr", "distance_Å": 6.02, "neighbours": 1, "J_meV": 0.04}, {"pair": "Cr–Cr", "distance_Å": 6.88, "neighbours": 2, "J_meV": 0.0}, {"pair": "Cr–Cr", "distance_Å": 7.0, "neighbours": 1, "J_meV": 0.0}, {"pair": "Cr–Cr", "distance_Å": 7.2, "neighbours": 1, "J_meV": 0.0}, {"pair": "Cr–Cr", "distance_Å": 7.27, "neighbours": 2, "J_meV": 0.02}, {"pair": "Cr–Cr", "distance_Å": 7.36, "neighbours": 4, "J_meV": 0.0}]}, "structure": {"cell": {"a": 5.025, "b": 9.589, "c": 7.275, "beta": 109.16}, "sites": [["Mg", "4e", 0.0214, 0.0099, 0.2287], ["Cr", "4e", 0.399, 0.2425, 0.6233], ["F", "4e", 0.0931, 0.1174, 0.5986], ["F", "4e", 0.1467, 0.1068, 0.0114], ["F", "4e", 0.2857, 0.6402, 0.3391], ["F", "4e", 0.3582, 0.1821, 0.3615], ["F", "4e", 0.3649, 0.593, 0.7719]], "relaxed_in": "r²SCAN+U (U = 1 eV on Cr)", "starting_structure": "a guess, made by putting other elements into a known structure and scaling its cell"}, "ground_state": {"method": "r²SCAN+U", "program": "dft", "energy_above_hull_meV_per_atom": 55, "magnetic_order": "ferromagnetic", "kind_of_order_is_decided_in_this_method": false}, "notes_on_the_results": {"notes": ["They are fitted to E = −Σ J e·e over pairs of unit vectors, so a positive J favours parallel spins. There are 14 couplings, out to 7.4 Å, which take in those of longer bonds. Of the couplings, 1 is too small to tell from none, and taken as none. The fit has no separate term for one bond within that reach, at 7.11 Å, so its coupling is either missing or taken in by others. The fit misses the energies by 0.00 meV per spin, where those energies span 3.3 meV per spin.", "All of one atom's couplings add up to: Cr +3.39 meV.", "In the model this order is stable against every small turn, so no spiral, canting or other order lies lower.", "In one direction its order has next to no stiffness, since its layers or chains are hardly coupled or since couplings cancel, and a lone layer or chain of such spins never quite orders. So the Monte Carlo's figure is only an estimate: the temperature at which the order spreads across the finite sample that was simulated, or across one of its layers. Whether and where the real crystal orders would depend on its anisotropy and on quantum fluctuations, which are left out.", "The magnons are from linear spin-wave theory without anisotropy. Their stiffness is the geometric mean of three principal values that run from 0.86 to 14 meV Å².", "The remaining notes are on the crystal's structure and ground state.", "Another structure of this formula, one built by analogy with a form of BaCrF₅, in space group P2_12_12_1, lies 12 meV per atom below the crystal.", "The magnetic order is undecided, since the lowest states are too close to rank with confidence.", "The gap depends on the order: in r²SCAN+U and on the same k-points, another state, with opposed spins and no net moment, has a gap that is 0.10 eV wider."]}, "run_times": {"this_property": ["r²SCAN+U single point, 23 runs (spin-polarised): from 9 s (28 atoms, 36 k-points) to 47 s (56 atoms, 20 k-points) on 16 vCPUs, summing to 9.1 min.", "UppASD, classical Heisenberg Monte Carlo temperature scan with the model's ground state and spin waves (4 spins and 42 couplings per cell, supercells of some thousands of spins): 58 s on 16 vCPUs (AMD EPYC).", "Together these used 2.7 vCPU-hours."]}}